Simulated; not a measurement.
{"formula": "CaZnIrO5", "space_group": "C2/c", "property": "band gap", "method": {"name": "HSE06, without phonons or spin–orbit coupling", "program": "dft", "known_error": "In our one test on a magnet of a 4d or 5d metal HSE06's gap was about 2 eV wider than the measured one, and in 44 magnetic insulators of 3d metals it missed by 0.7 eV on average."}, "notes": ["Whether the gap is direct is judged in the zone of the magnetic cell, which is twice as large as the crystal's primitive cell and folds its bands.", "HSE06 with spin–orbit coupling isn't set up here for magnets.", "Spin–orbit coupling, which is left out, may change this gap.", "The remaining notes are on the crystal's structure and ground state.", "The ground state's band edges weren't searched for again with spin–orbit coupling, so its gap with that may be too wide. The ground state's two gaps alone don't show whether spin–orbit coupling has inverted the bands.", "The magnetic orders were compared without spin–orbit coupling, which is strong on Ir, and can change which is lowest.", "r²SCAN can choose the wrong magnetic order, or give one to a crystal that really has none."], "caution": "Some of these results are doubtful; see the notes after them.", "values": {"band_gap_eV": 1.43, "gap_type": "indirect", "least_direct_gap_eV": 1.57, "band_gap_with_spin_orbit_eV": null}, "structure": {"cell": {"a": 6.428, "b": 9.24, "c": 7.143, "beta": 111.55}, "sites": [["Ca", "4e", 0, 0.3434, 0.25], ["Zn", "4e", 0, 0.6863, 0.25], ["Ir", "4a", 0, 0, 0], ["O", "4e", 0, 0.0808, 0.25], ["O", "8f", 0.1131, 0.1871, 0.6022], ["O", "8f", 0.1946, 0.4453, 0.9433]], "relaxed_in": "r²SCAN", "starting_structure": "a calculated one from the Alexandria database"}, "ground_state": {"method": "r²SCAN", "program": "dft", "energy_above_hull_meV_per_atom": 42, "band_gap_eV": 0.39, "band_gap_with_spin_orbit_eV": 0.25, "magnetic_order": "antiferromagnetic"}, "notes_on_the_results": {"notes": ["HSE06 can hold up moments and open a false gap in a compound of a 4d or 5d metal that is really a metal, as many ruthenates and molybdates are."]}, "run_times": {"this_property": ["HSE06 single point with band energies (32 atoms, 24 k-points, bands at 9 k-points, spin-polarised): 73 s on 16 vCPUs (AMD EPYC)."]}}